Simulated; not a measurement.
{"formula": "CsNa2TeCl", "space_group": "Cmcm", "property": "Bader charges", "method": {"name": "r²SCAN+rVV10, with Bader's analysis of the density", "program": "our DFT code", "known_error": "In our tests on over 100 crystals, our DFT code's and VASP's mean charges of an element differed by 0.01 e in the median, and by about 0.3 e at most, in perchlorates, where our DFT code's match a calculation with all the electrons."}, "notes": ["A Bader charge is not an oxidation state: in a salt it's usually smaller, and in an alloy it also counts how the atoms share the space.", "Our own script averages the atoms' charges, and gives any maximum of the density on a bond between two like atoms of a non-metal or metalloid to those atoms.", "The values leave out spin–orbit coupling.", "The remaining notes are on the crystal's structure and ground state.", "The gap in r²SCAN+rVV10 is typically 20 to 30% too narrow, by our tests.", "With spin–orbit coupling a gap in r²SCAN+rVV10 is usually too narrow, so it needn't be nearer the real one than the gap without."], "values": {"mean_charges_e": {"Cs": 0.81, "Na": 0.83, "Te": -1.59, "Cl": -0.88}, "mean_basin_volumes_Å3": {"Cs": 40.2, "Na": 10.7, "Te": 67.9, "Cl": 37.8}}, "structure": {"cell": {"a": 5.022, "b": 14.948, "c": 8.919}, "sites": [["Cs", "4c", 0, 0.4472, 0.25], ["Na", "8f", 0, 0.1743, 0.0593], ["Te", "4c", 0, 0.7251, 0.25], ["Cl", "4a", 0, 0, 0]], "relaxed_in": "r²SCAN+rVV10", "starting_structure": "a calculated one from the Alexandria database"}, "ground_state": {"method": "r²SCAN+rVV10", "program": "our DFT code", "energy_above_hull_meV_per_atom": 13, "magnetic_order": "none"}, "run_times": {"this_property": ["Our DFT code, r²SCAN+rVV10 single point with Bader charges (10 atoms, 120 k-points): 19 s on 4 vCPUs (Intel Xeon)."]}}